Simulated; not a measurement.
{"formula": "ZrNi9Zn2", "space_group": "P4/mmm", "property": "electric field gradients and quadrupole couplings", "method": {"name": "r²SCAN", "program": "our DFT code", "known_error": "In our tests on 74 crystals, none a known magnet or with a U, 83 quadrupole couplings lay typically 10% from the measured ones, but small ones can be far off, and in four salts with nearly degenerate d orbitals Fe's Mössbauer splittings were mostly 1.6 to 3 times too large."}, "notes": ["The gradients are for atoms at rest. Vzz is the tensor's principal value of largest size. A coupling is the size of eQVzz/h, for the isotope's tabulated quadrupole moment Q (Stone, IAEA, INDC(NDS)-0833, 2021). A site's number counts its element's sites in the structure's order.", "The gradient at Ni1, Ni2, Ni3 and Ni4 is less sure than the known error says. In our repeats of gradients over 0.3 × 10²¹ V/m² that passed our other checks, our DFT code's and VASP's sizes differed by over a quarter at 17 of 48 sites of Ni and 12 of 44 of Ir, against 4% of all others.", "The gradients are those of the magnetic state, whose order, uneven filling of the orbitals or slight distortion can give a site a gradient or an asymmetry that the structure's symmetry forbids. Where it makes a site's atoms differ, the largest is given. An NQR line leaves out the hyperfine field of that order, which would split it.", "The remaining notes are on the crystal's structure and ground state.", "r²SCAN can give a metal moments that are too large, or that the real one lacks, and can choose the wrong order."], "caution": "Some of these results are doubtful; see the notes after them.", "structure": {"cell": {"a": 3.63, "c": 10.586}, "sites": [["Zr", "1a", 0, 0, 0], ["Ni", "1c", 0.5, 0.5, 0], ["Ni", "2e", 0, 0.5, 0.5], ["Ni", "2h", 0.5, 0.5, 0.3382], ["Ni", "4i", 0, 0.5, 0.1797], ["Zn", "2g", 0, 0, 0.3409]], "relaxed_in": "r²SCAN", "starting_structure": "a calculated one from the Alexandria database"}, "values": {"sites": {"Zr": {"Vzz_1e21_V_per_m2": 0.39, "asymmetry": 0.0, "isotope": "91Zr", "quadrupole_coupling_size_MHz": 1.67, "highest_NQR_line_MHz": 0.502}, "Ni1": {"Vzz_1e21_V_per_m2": -5.38, "asymmetry": 0.0, "isotope": "61Ni", "quadrupole_coupling_size_MHz": 21.1, "highest_NQR_line_MHz": 10.5}, "Ni2": {"Vzz_1e21_V_per_m2": -1.41, "asymmetry": 0.32, "isotope": "61Ni", "quadrupole_coupling_size_MHz": 5.51, "highest_NQR_line_MHz": 2.8}, "Ni3": {"Vzz_1e21_V_per_m2": 0.82, "asymmetry": 0.0, "isotope": "61Ni", "quadrupole_coupling_size_MHz": 3.21, "highest_NQR_line_MHz": 1.6}, "Ni4": {"Vzz_1e21_V_per_m2": -1.13, "asymmetry": 0.2, "isotope": "61Ni", "quadrupole_coupling_size_MHz": 4.42, "highest_NQR_line_MHz": 2.22}, "Zn": {"Vzz_1e21_V_per_m2": 0.13, "asymmetry": 0.0, "Vzz_axis": "along c", "isotope": "67Zn", "quadrupole_coupling_size_MHz": 0.383, "highest_NQR_line_MHz": 0.115}}}, "ground_state": {"method": "r²SCAN", "program": "our DFT code", "energy_above_hull_meV_per_atom": 35, "magnetic_order": "ferromagnetic", "kind_of_order_is_decided_in_this_method": false}, "notes_on_the_results": {"notes": ["At Zn, a coarser mesh of k-points changes the gradient by 11%.", "At Zr, Ni1, Ni2, Ni3 and Ni4, a coarser mesh of k-points may change the gradient by up to a quarter, or by 0.04 × 10²¹ V/m² where it is small.", "The remaining notes are on the crystal's structure and ground state.", "The magnetic order is undecided, since the lowest states are too close to rank with confidence."]}, "run_times": {"this_property": ["Our DFT code, r²SCAN single point with electric field gradients, 2 runs (12 atoms, spin-polarised): 29 s (600 k-points) and 73 s (1,296 k-points) on 16 vCPUs."]}}